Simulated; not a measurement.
{"formula": "RbEuS2", "space_group": "R-3m", "property": "optical response and colour of a metal", "method": {"name": "r²SCAN+rVV10", "program": "dft", "known_error": "In our tests on 21 metals, its reflectance near 633 nm missed the measured one by 4 percentage points in the median, but by 19 to 28 in copper, TiN and AuAl₂, and in an earlier test by 38 in VN."}, "notes": ["The spectrum is that of independent particles, without local fields or spin–orbit coupling. The free electrons' damping isn't calculated, but taken as 0.1 eV. The transitions between bands are smeared by 0.1 eV, and their lifetimes, which would smooth peaks and dips, are left out.", "A reflectance is a flat surface's at normal incidence, and the colour is that of its mirror reflection in daylight. They and ε are means over polarisations. The film is free-standing and has that mean ε, and the sunlight is AM1.5G. The sphere is far smaller than the wavelength, and a value for a range is a mean over photon energy. The dip is the lowest clear local minimum from 390 to 750 nm, and its place is only rough.", "These are the figures of the magnetic order that is given, and can change much with that order. The plasma energy and colour can be far off if the moments are false. r²SCAN+rVV10 misplaces the f levels of Eu, so the transitions from or to them are unreliable.", "The lowest plasmon is taken as the first energy at which ε₁ rises through zero with an ε₂ under 2, or under 5 if that zero is sharp. The strongest peak of energy loss can lie far higher. Over 8 eV ε₁ often grazes zero, so the plasmon can be many eV wide, and another zero could have counted. Its energy hasn't been tested against measurement.", "The remaining notes are on the crystal's structure and ground state.", "r²SCAN can make the volume of a compound of divalent Eu 5% too small. It also binds trivalent Eu too weakly, by about 0.6 eV for each Eu atom beyond its usual error, in our test against measurement."], "caution": "The crystal's structure or ground state is in some doubt; see the notes after the results.", "structure": {"cell": {"a": 4.186, "c": 22.537}, "sites": [["Rb", "3a", 0, 0, 0], ["Eu", "3b", 0, 0, 0.5], ["S", "6c", 0, 0, 0.2315]], "relaxed_in": "r²SCAN+rVV10", "starting_structure": "a measured one from the Crystallography Open Database"}, "values": {"unscreened_plasma_energy_of_free_electrons_eV": 1.22, "least_unscreened_plasma_energy_over_polarisations_eV": 0.33, "polarisation_of_plasmon_and_onset": "across c", "lowest_plasmon_eV": 9.44, "interband_onset_eV": null, "reflectance_percent": {"450 nm": 16, "550 nm": 12, "633 nm": 13, "650 nm": 13}, "permittivity_at_633_nm": {"ε1": 3.9, "ε2": 1.8}, "dip_in_reflectance": {"wavelength_nm": 570, "reflectance_percent": 11}, "interband_ε2": {"0.5 eV": 2.0, "0.75 eV": 2.3, "1 eV": 2.1, "1.25 eV": 2.1, "1.5 eV": 2.3, "2 eV": 1.8, "3 eV": 0.64, "5 eV": 3.1}, "colour_CIELAB": {"L*": 42, "a*": 2, "b*": -8, "C*": 8}, "sunlight_absorbed_by_an_opaque_piece_percent": 85, "daylight_through_a_10_nm_film_percent": 86, "width_of_hyperbolic_range_eV": 0.15, "absorption_of_a_small_sphere_in_water_um2_per_um3": {"400 to 700 nm": 5.5, "700 to 1350 nm": 5.7}, "mean_interband_ε2_from_800_to_2500_nm": 2.3}, "ground_state": {"method": "r²SCAN+rVV10", "program": "dft", "energy_above_hull_meV_per_atom": 28, "magnetic_order": "ferromagnetic", "kind_of_order_is_decided_in_this_method": false}, "notes_on_the_results": {"notes": ["The free electrons' plasma energy is 1.22 eV (1.5 across c and 0.3 along c). The plasmon is given for light polarised across c, where the crystal conducts best. That polarisation's ε₁ first rises through zero at 0.55 eV, but with an ε₂ of 4.7 that is too damped to count as a plasmon. With such a loss a zero counts only if its width is under a fifth of its energy, and this one's width is 0.50 eV. The lowest zero that is sharp, or has little loss, is the plasmon at 9.44 eV.", "Up to 8 eV, the mean ε₂ of the transitions between bands has local peaks of 2.3 at 2.6 eV, 4.3 at 5.4 eV and 6.0 at 7.6 eV. For light polarised across c, the ε₂ of the transitions between bands is already over 1 at 0.3 eV, the lowest energy that is looked at, so no onset is given. But it falls under 1 higher up. Counting only energies below 5 eV, it stays there longest from 2.28 eV, and that stretch ends at 3.14 eV. A clear window, in which it stays under 1 just above the plasmon, is looked for only where the plasmon lies under 5 eV.", "At 633 nm, depending on the polarisation, it reflects 11% across c and 17% along c, a contrast of 6 points.", "Between 0.5 and 5 eV, a small sphere of it in water absorbs with its most prominent peak at 2.77 eV, where its cross-section for each volume is 9.7 μm² per μm³ and ε is 1.8 + 4.1i for the polarisation that absorbs most. By 5 eV that cross-section has risen further, to 21. The sphere's plasmon needs ε₁ near −3.5 and a small ε₂.", "From 0.3 eV, the lowest energy that is looked at, to 0.45 eV the crystal is hyperbolic: ε₁ is negative for one polarisation and positive for another, and in both larger in size than ε₂. The loss matters least at 0.40 eV, where ε is −8.5 + 5.2i across c and 5.7 + 0.57i along c. Its upper end is set by the negative ε₁, and just beyond it ε is −3.5 + 4.0i across c.", "The remaining notes are on the crystal's structure and ground state.", "Its Eu has a moment of about 6 μB, which marks it as trivalent, or nearly so. The real trivalent ion has no moment in its ground state, since its orbital moment, which is left out here, cancels its spin. r²SCAN+rVV10 also puts its one empty majority-spin 4f level at or just above the Fermi level, which closes any real gap or makes it far too narrow.", "The magnetic order is undecided, since the lowest states are too close to rank with confidence.", "r²SCAN puts europium's filled 4f states too high, which often closes a gap, and then makes its magnetic order unreliable. In that functional the crystal's electrons nearly fill whole bands, so the real one may well be a semiconductor.", "r²SCAN+rVV10 can choose the wrong magnetic order in a metal."]}, "run_times": {"this_property": ["r²SCAN+rVV10 single point with independent-particle optics (4 atoms, 2,048 k-points, 44 empty bands, spin-polarised): 4.7 min on 16 vCPUs (AMD EPYC)."]}}